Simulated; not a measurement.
{"material": "amorphous Ge₂₅Sn₇Se₄₁S₂₇", "family": "selector and phase-change alloys", "design": {"base": "Se", "second": "Sn", "second_percent": 7, "third": "Ge", "third_percent": 25, "fourth": "S", "fourth_percent": 27}, "nominal_atomic_percent": {"Ge": 25.0, "S": 27.0, "Se": 41.0, "Sn": 7.0}, "method": "One cell of this glass, which learned potentials quenched from the melt and DFT then relaxed. One cell's values scatter about the glass's. The melts were cooled under a load, which was chosen to bring six trial glasses near their measured densities. So fast a quench leaves more disorder than a real glass has, and the composition may really crystallise or unmix. VASP then calculated the cells in r²SCAN+rVV10 at one k-point, without spin. A cell counts as relaxed if no force is over 0.15 eV/Å. A learned potential proposes how the ions follow a strain or a field, and directions in which it slides are pinned. That can leave one cell's modulus a fifth too high. The moduli are Voigt's averages, an upper bound. Neighbours are counted within 0.4 Å of the sum of their covalent radii but not across four-membered rings, and their means are over the atoms. The mean bond length averages each kind of bond's median. The formation energy is from the elements' crystals and molecules, whose runs had their own cutoff and k-meshes, with no correction. The electrons' responses are plain r²SCAN's. The spectrum is of independent electrons on a finer mesh, with the empty bands raised by HSE06's shift. Tauc's line is fitted where α is 100,000 to 400,000 per cm. The index is at 1550 nm, from that spectrum alone. The index leaves out the defects' absorption, below the Tauc gap or under 0.25 eV in r²SCAN. A nearly gapless cell's index can be a fifth from the others'.", "check_against_measurements": {"summary": "Against measurements on chalcogenide films and glasses, this method's mean error, and its root-mean-square error in a change, were: density 3% low and 4% (32 cases, and 1 with no value); Young's modulus 14% low and 20% (32 cases); index 7% high and 11% (18 cases); dielectric constant κ 4% high and 24% (8 cases, and 2 with no value); Tauc gap 22% low and 29% (27 cases). Over amorphous materials of all sorts, they were 1% high and 2% for 50 bond lengths, and 1% high and 13% for 53 coordination numbers. Between like materials the Tauc gap did no better than predicting no change. There were too few cases to judge dielectric constant κ. No formation energy or thermal conductivity was compared.", "properties": {"density": {"bar": "met", "least_change_taken_as_resolved": "10%"}, "Young's modulus": {"bar": "missed, with an error in a change of 20%, against a bar of 13% and 44% for predicting no change", "least_change_taken_as_resolved": "22%"}, "refractive index": {"bar": "missed, with an error in a change of 11%, against a bar of 3.5% and 22% for predicting no change", "least_change_taken_as_resolved": "13%"}, "mean bond length": {"bar": "missed, with an error in a change of 2.7% among films, against a bar of 2% and 22% for predicting no change", "least_change_taken_as_resolved": "4%"}, "mean coordination number": {"bar": "missed, with an error in a change of 13% (15% among films), against a bar of 10% and 69% for predicting no change", "least_change_taken_as_resolved": "17%"}}, "failed": {"Tauc gap, between like materials": "an error in a change of 29%, against a bar of 9% and 24% for predicting no change"}}, "atoms_in_the_cell": {"Ge": 25, "S": 27, "Se": 41, "Sn": 7}, "density_g_per_cm3": 3.794, "youngs_modulus_gpa": 16.598, "mean_coordination": 2.64, "mean_bond_length_angstrom": 2.359, "formation_energy_ev_per_atom": -0.252, "bulk_modulus_gpa": 13.066, "shear_modulus_gpa": 6.442, "failures": [], "structure_from_the_learned_potential": {"cubic_cell_side_angstrom": 14.211, "positions_angstrom": {"Ge": [[12.566, 0.036, 8.431], [13.833, 2.84, 2.783], [9.922, 6.42, 6.845], [2.654, 13.296, 0.479], [5.668, 5.009, 11.567], [7.175, 8.425, 11.415], [3.431, 12.894, 7.882], [12.134, 10.681, 2.745], [6.578, 7.583, 6.12], [8.329, 1.567, 1.178], [1.647, 8.031, 14.022], [8.666, 11.164, 9.69], [11.702, 2.092, 10.751], [11.57, 10.891, 9.106], [11.987, 4.598, 4.973], [0.15, 6.464, 11.073], [5.219, 0.558, 2.619], [13.418, 1.568, 5.377], [12.14, 7.466, 9.367], [3.41, 9.44, 6.376], [5.996, 0.461, 6.056], [8.351, 8.936, 14.168], [0.583, 10.965, 1.666], [8.115, 12.985, 3.353], [3.632, 13.638, 11.493]], "S": [[7.408, 4.131, 10.757], [13.395, 4.975, 3.324], [14.122, 2.624, 0.661], [4.831, 4.084, 13.391], [6.705, 2.222, 2.547], [13.014, 12.343, 1.532], [8.906, 10.928, 3.845], [4.296, 0.658, 4.645], [9.597, 3.297, 0.843], [5.289, 7.204, 11.51], [10.403, 10.488, 10.968], [13.519, 1.726, 9.523], [9.871, 11.53, 7.801], [6.027, 6.25, 4.446], [6.312, 6.374, 7.989], [12.675, 3.253, 6.626], [10.819, 11.364, 4.452], [11.957, 6.6, 5.962], [4.178, 12.44, 13.287], [13.588, 13.868, 6.484], [5.629, 13.017, 7.503], [2.455, 11.991, 2.271], [14.058, 9.773, 3.413], [7.494, 1.049, 13.361], [12.614, 9.222, 8.102], [9.999, 10.376, 0.279], [0.823, 10.098, 13.83]], "Se": [[2.264, 11.541, 6.293], [9.665, 13.935, 1.856], [13.292, 12.384, 9.663], [6.061, 12.574, 2.271], [12.084, 1.401, 3.446], [9.985, 2.485, 9.185], [3.277, 11.846, 9.994], [2.434, 0.864, 7.848], [9.997, 6.507, 9.202], [3.83, 8.257, 0.741], [8.928, 4.337, 6.324], [11.341, 8.968, 1.366], [11.188, 0.539, 12.444], [2.174, 7.428, 11.743], [8.212, 0.149, 5.299], [3.328, 4.529, 2.557], [5.261, 1.11, 11.07], [6.272, 2.525, 7.233], [0.656, 13.566, 13.423], [0.046, 6.68, 0.789], [7.587, 13.08, 10.417], [1.807, 0.841, 12.034], [0.096, 4.191, 11.832], [2.452, 8.326, 4.506], [10.175, 0.281, 8.378], [13.963, 6.078, 8.786], [3.488, 1.201, 1.152], [7.281, 5.856, 1.219], [6.76, 10.181, 12.968], [1.274, 2.071, 4.322], [8.817, 8.218, 5.81], [7.222, 9.337, 9.249], [8.956, 7.325, 12.503], [12.506, 7.769, 11.695], [3.638, 4.401, 10.064], [2.89, 8.486, 8.498], [5.722, 9.792, 6.049], [7.674, 7.999, 2.035], [11.859, 4.137, 11.944], [2.715, 4.712, 6.468], [9.774, 4.263, 4.155]], "Sn": [[1.414, 4.514, 0.002], [8.961, 13.067, 12.701], [9.245, 2.857, 12.553], [4.761, 5.871, 0.859], [3.909, 6.177, 8.163], [4.424, 2.097, 8.895], [3.628, 6.075, 4.538]]}}, "structure_relaxed_by_dft": {"cubic_cell_side_angstrom": 14.349, "positions_angstrom": {"Ge": [[12.662, 0.044, 8.538], [14.03, 2.905, 2.885], [9.983, 6.466, 6.92], [2.692, 13.493, 0.487], [5.728, 5.066, 11.56], [7.187, 8.506, 11.477], [3.529, 13.01, 8.055], [12.222, 10.733, 2.655], [6.666, 7.687, 6.169], [8.421, 1.527, 1.312], [1.637, 8.086, 14.113], [8.735, 11.298, 9.854], [11.766, 2.157, 10.862], [11.611, 10.976, 9.171], [12.109, 4.619, 5.077], [0.085, 6.509, 11.2], [5.286, 0.517, 2.695], [13.6, 1.609, 5.485], [12.192, 7.523, 9.453], [3.503, 9.543, 6.467], [6.055, 0.382, 6.149], [8.409, 8.974, 14.245], [0.549, 11.068, 1.573], [8.185, 13.044, 3.4], [3.736, 13.86, 11.629]], "S": [[7.364, 4.106, 10.666], [13.535, 5.039, 3.432], [14.294, 2.707, 0.751], [4.916, 4.179, 13.433], [6.783, 2.18, 2.691], [13.075, 12.386, 1.383], [8.976, 10.962, 3.826], [4.348, 0.482, 4.726], [9.726, 3.24, 0.993], [5.307, 7.266, 11.461], [10.499, 10.55, 11.065], [13.627, 1.676, 9.724], [9.893, 11.671, 7.916], [6.083, 6.403, 4.449], [6.437, 6.439, 8.021], [12.772, 3.261, 6.737], [10.901, 11.383, 4.389], [12.047, 6.631, 6.079], [4.275, 12.68, 13.454], [13.783, 14.058, 6.619], [5.73, 13.143, 7.7], [2.397, 12.126, 2.232], [14.181, 9.875, 3.336], [7.567, 1.034, 13.626], [12.608, 9.278, 8.145], [10.084, 10.41, 0.193], [0.822, 10.162, 13.89]], "Se": [[2.36, 11.644, 6.467], [9.788, 14.052, 2.003], [13.382, 12.444, 9.662], [6.161, 12.699, 2.224], [12.302, 1.415, 3.524], [10.134, 2.555, 9.226], [3.357, 12.01, 10.188], [2.521, 0.837, 7.997], [10.05, 6.538, 9.288], [3.855, 8.37, 0.623], [9.006, 4.381, 6.375], [11.424, 9.0, 1.293], [11.232, 0.627, 12.601], [2.142, 7.432, 11.851], [8.265, 0.013, 5.389], [3.328, 4.725, 2.486], [5.367, 1.199, 11.189], [6.347, 2.484, 7.257], [0.733, 13.812, 13.525], [0.066, 6.745, 0.799], [7.686, 13.225, 10.627], [1.909, 0.939, 12.147], [0.014, 4.238, 12.013], [2.467, 8.506, 4.579], [10.276, 0.312, 8.498], [14.047, 6.143, 8.905], [3.517, 1.225, 1.298], [7.283, 5.92, 1.223], [6.791, 10.234, 13.07], [1.331, 2.155, 4.453], [8.921, 8.285, 5.859], [7.273, 9.485, 9.345], [8.932, 7.339, 12.58], [12.603, 7.877, 11.776], [3.625, 4.442, 10.034], [3.015, 8.53, 8.569], [5.81, 9.901, 6.099], [7.763, 8.061, 1.997], [11.937, 4.244, 12.019], [2.821, 4.815, 6.408], [9.913, 4.264, 4.229]], "Sn": [[1.449, 4.574, 0.023], [9.038, 13.241, 12.927], [9.365, 2.838, 12.845], [4.785, 5.993, 0.731], [4.022, 6.214, 8.155], [4.528, 2.128, 8.982], [3.673, 6.26, 4.5]]}}, "run_times": ["melt and quench on a learned NEP in LAMMPS, and an anneal on PET-MAD-S 1.6, 6 runs (100 atoms): 1,087 to 1,143 s each on 4 vCPUs (AMD EPYC).", "r²SCAN+rVV10 relaxation in VASP, 6 runs (100 atoms): 577 to 3,371 s each on 16 vCPUs (AMD EPYC, Intel Xeon).", "r²SCAN response to a field in VASP, 4 runs (100 atoms): 1,948 to 3,515 s each on 16 vCPUs (AMD EPYC, Intel Xeon).", "r²SCAN+rVV10 force constants in VASP, 4 runs (100 atoms): 561 to 1,007 s each on 16 vCPUs (AMD EPYC, Intel Xeon).", "r²SCAN+rVV10 elastic constants in VASP, 6 runs (100 atoms): 947 to 1,828 s each on 16 vCPUs (AMD EPYC, Intel Xeon).", "HSE06 levels in VASP, 4 runs (100 atoms): 190 to 276 s each on 16 vCPUs (AMD EPYC, Intel Xeon).", "r²SCAN optical spectrum in VASP, 4 runs (100 atoms): 536 to 872 s each on 16 vCPUs (AMD EPYC, Intel Xeon)."]}